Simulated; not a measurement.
{"formula": "LaNiOs", "space_group": "Imma", "property": "magnetic ground state among collinear orders", "method": {"name": "r²SCAN", "program": "dft", "known_error": "On metals of V to Ni other than oxides and halides in our tests, it told rightly whether a magnet has a net moment or is an antiferromagnet in 82 of 96, made strong magnets' net moments 14% too large on average, and gave moments to 13 of 22 that have no magnetic order. Its competing phases and elements may have used any of our builds. Put on one zero, their energies agreed within 0.13 meV per atom in nine of ten, but about one magnetic run in fifty ended in another state."}, "notes": ["The moments are spins alone, and a site's is that within a sphere whose radius is about 0.4 of its atom's shortest bond.", "The values with spin–orbit coupling rest on a further run, with no atom moved and the spins started along c. All the others leave it out.", "Moments that are too large can reverse the polarisation's sign, as they do in iron.", "In our tests r²SCAN made most magnetic metals' net moments too large, a few by over half. A weak moment can be several times too large, and even a large one may not be real."], "caution": "Some of these results are doubtful; see the notes after them.", "values": {"magnetic_order": "ferromagnetic", "kind_of_order_is_decided_in_this_method": false, "net_moment_μB_per_formula_unit": 0.1, "magnetisation_T": 0.022, "site_moments_μB": {"Ni": 0.11}, "spin_polarisation_at_fermi_level_percent": -13, "with_spin_orbit": {"net_spin_moment_μB_per_formula_unit": 0.11}, "without_it_on_the_same_k_points": {"net_spin_moment_μB_per_formula_unit": 0.1}, "list_of_orders": [{"order": "parallel spins", "energy_meV_per_magnetic_atom": 0}, {"order": "no moments", "energy_meV_per_magnetic_atom": 0.5}]}, "structure": {"cell": {"a": 5.035, "b": 5.472, "c": 7.792}, "sites": [["La", "4e", 0, 0.25, 0.62], ["Ni", "4a", 0, 0, 0], ["Os", "4c", 0.25, 0.25, 0.25]], "relaxed_in": "r²SCAN", "starting_structure": "a calculated one from the Open Quantum Materials Database"}, "ground_state": {"method": "r²SCAN", "program": "dft", "energy_above_hull_meV_per_atom": 0}, "notes_on_the_results": {"notes": ["By their coarse meshes of k-points, the list's energies can be several meV off.", "The polarisation is averaged over about 0.1 eV, and is negative since it favours the minority spin.", "The magnetic order is undecided, since the lowest states are too close to rank with confidence. The values are for one of them. DFT often gives a metal weak moments that the real one lacks, so this one's may not be real.", "This is the lowest state found from seven collinear starts. The list's distances and energies, per Ni, are from rougher runs with fewer k-points, on the structure relaxed from parallel spins. With the two compared states relaxed and with the full k-points, the best other state lies 0.7 meV per Ni higher."]}}